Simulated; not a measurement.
{"formula": "Sb4SiTe7", "space_group": "P-3m1", "property": "Seebeck coefficient against doping and temperature", "of": {"carriers": "holes"}, "method": {"name": "Boltzmann equation at a constant relaxation time, on HSE06's bands with spin–orbit coupling, as our own script fitted them to its levels and r²SCAN's", "program": "The DFT code and BoltzTraP2 26.3.1", "known_error": "In our tests on five undoped semimetals at 300 K, it had the wrong sign in two, and missed the measured coefficients by 8 to 79 μV/K, while it gave another, Fe₂VAl, a false gap of about 1 eV. In later tests with the DFT code on ScAs and WSi₂, whose bands overlap by over 1 eV, it had the right signs, and missed their small coefficients by up to 7 μV/K. In our tests on 16 doped crystals with gaps under 1 eV in r²SCAN, it missed 66 measured coefficients by 20 μV/K in the median, and nine in ten by under 70. Our checks add no k-points between the lines that a note describes, so a value can occasionally be off by several times what they show, above all where many bands cross near an edge, as in a supercell."}, "notes": ["The undoped values hang on the gap, and the coefficient above all on the assumption that electrons and holes have the same relaxation time.", "Each mass is that of one parabolic band with as many holes and the same conductivity or Seebeck coefficient. Those are of the holes alone, and count the undoped crystal's own among them.", "The values without an axis are for grains of all orientations side by side.", "While one sign of carrier conducts, the coefficient depends on how the relaxation time changes with energy, and not on its length. The second set of values has scattering in proportion to the density of states, which in doped crystals missed measurements by more, nearly always falling short, and sometimes had the wrong sign.", "The highest power factor is sought among the dopings of 10¹⁷ to 10²¹ per cm³ that give the coefficient the carriers' own sign, and leave the Fermi level within 0.5 eV of the gap.", "Doping only moves the Fermi level in the static crystal's bands, which is crude at 10²¹ per cm³. Phonon drag and polarons are left out, and whether the crystal can be so doped or so heated isn't calculated.", "The remaining notes are on the crystal's structure and ground state.", "Without spin–orbit coupling, a narrow gap in r²SCAN+rVV10 of a compound of Sb, Te, Hg or Tl can be too wide as well as too narrow.", "With spin–orbit coupling a gap in r²SCAN+rVV10 is usually too narrow, so it needn't be nearer the real one than the gap without."], "caution": "Some of these results are doubtful; see the notes after them.", "structure": {"cell": {"a": 4.247, "c": 24.018}, "sites": [["Sb", "2d", "1/3", "2/3", 0.1505], ["Sb", "2d", "1/3", "2/3", 0.417], ["Si", "1a", 0, 0, 0], ["Te", "1b", 0, 0, 0.5], ["Te", "2c", 0, 0, 0.222], ["Te", "2d", "1/3", "2/3", 0.6544], ["Te", "2d", "1/3", "2/3", 0.9339]], "relaxed_in": "r²SCAN+rVV10", "starting_structure": "a calculated one from the Alexandria database"}, "values": {"net_doping_per_cm3": [1e+18, 1e+19, 1e+20, 1e+21], "seebeck_coefficient_microvolt_per_K": {"300 K": [179, 130, 114, 6], "600 K": [114, 243, 169, 33], "900 K": [70, 136, 201, 65]}, "seebeck_coefficient_with_scattering_by_density_of_states_microvolt_per_K": {"300 K": [null, -3, -7, null], "600 K": [59, null, -10, -26], "900 K": [36, 40, 13, -26]}, "seebeck_coefficient_by_axis_microvolt_per_K": {"a": {"300 K": [179, 120, 106, 10], "600 K": [94, 225, 162, 37], "900 K": [49, 115, 194, 67]}, "c": {"300 K": [195, 312, 148, null], "600 K": [328, 373, 200, null], "900 K": [null, 270, 230, null]}}, "conductivity_over_relaxation_time_1e18_per_ohm_m_s": {"300 K": [0.36, 2.0, 14, 54], "600 K": [0.87, 1.7, 11, 49], "900 K": [2.6, 2.8, 9.0, 45]}, "conductivity_over_relaxation_time_by_axis_1e18_per_ohm_m_s": {"a": {"300 K": [0.51, 2.8, 17, 64], "600 K": [1.2, 2.3, 14, 59], "900 K": [3.4, 3.6, 11, 53]}, "c": {"300 K": [0.05, 0.28, 8.3, null], "600 K": [0.23, 0.61, 6.6, null], "900 K": [null, 1.2, 5.1, null]}}, "undoped_seebeck_coefficient_microvolt_per_K": {"300 K": 43, "600 K": 74, "900 K": 62}, "undoped_seebeck_coefficient_with_scattering_by_density_of_states_microvolt_per_K": {"300 K": 99, "600 K": 55, "900 K": 35}, "undoped_seebeck_coefficient_by_axis_microvolt_per_K": {"a": {"300 K": null, "600 K": 54, "900 K": 41}, "c": {"300 K": null, "600 K": 296, "900 K": null}}, "undoped_conductivity_over_relaxation_time_1e18_per_ohm_m_s": {"300 K": null, "600 K": 0.84, "900 K": 2.6}, "undoped_conductivity_over_relaxation_time_by_axis_1e18_per_ohm_m_s": {"a": {"300 K": null, "600 K": 1.2, "900 K": 3.4}, "c": {"300 K": 0.014, "600 K": 0.2, "900 K": null}}, "undoped_carriers_of_each_sign_per_cm3": {"300 K": 1.9e+17, "600 K": 2.9e+18, "900 K": 1.4e+19}, "fermi_level_below_the_valence_band_top_eV": {"300 K": [0.02, 0.12, 0.23, 0.42], "600 K": [-0.02, 0.05, 0.19, 0.41], "900 K": [-0.03, -0.01, 0.13, 0.39]}, "conductivity_mass_in_electron_masses": {"300 K": [0.082, 0.14, 0.2, 0.52], "600 K": [0.17, 0.19, 0.25, 0.57], "900 K": [0.27, 0.28, 0.32, 0.63]}, "seebeck_mass_in_electron_masses": {"300 K": [0.092, 0.23, 0.91, null], "600 K": [0.36, 0.46, 0.79, 0.56], "900 K": [0.65, 0.67, 0.78, 0.74]}, "highest_power_factor_over_relaxation_time_1e10_W_per_m_K2_s": {"300 K": 19, "600 K": 34, "900 K": 42}, "doping_at_that_power_factor_per_cm3": {"300 K": 1e+20, "600 K": 1e+20, "900 K": 2e+20}, "seebeck_coefficient_at_that_power_factor_microvolt_per_K": {"300 K": 116, "600 K": 150, "900 K": 160}, "gap_of_these_bands_eV": 0.08}, "ground_state": {"method": "r²SCAN+rVV10", "program": "dft", "energy_above_hull_meV_per_atom": 62, "magnetic_order": "none"}, "notes_on_the_results": {"notes": ["The bands are r²SCAN's, corrected by a fit to HSE06's own levels at 46 k-points. Near the edges the fit misses a point that is left out of it by about 13 meV, on average.", "The bands have a gap of 0.08 eV, against next to no gap or overlap in r²SCAN with spin–orbit coupling. A narrow gap or an overlap can change much with the method, and these results with it. HSE06 was made self-consistent on a thin k-mesh, which can widen a narrow gap by about 0.05 eV.", "The sums count the calculated bands' states within 1.2 eV of the band edges, with BoltzTraP2's limit on the Fermi function's argument (fd._FD_XMAX) set to 60. For the second set, our script finds the mean squared velocity at each energy in bins of 0.005 meV, on up to eight randomly shifted k-meshes.", "BoltzTraP2 interpolated the bands from 706 k-points that symmetry leaves distinct, and misses further points near the edges by about 2 meV. The crystal's lattice planes lie up to 24.0 Å apart, so each k-point near a band edge was put on a line of 16 across the zone, at right angles to those planes. As a check, the sums were repeated with lines of half as many, and with a Fourier series that is smoother from one line to the next, and on a coarser mesh of the interpolated bands, each time with other random shifts. That changes the given tables of Seebeck coefficients and conductivities by 5% or less, with a coefficient's size taken as at least 86 μV/K and at most 500. Any that it changes by over 5%, or doesn't give, is null, as is an axis's coefficient wherever its conductivity is. So is any mass or power factor that rests on one, or itself changes by over 10%, or whose best doping isn't settled.", "The undoped crystal's own electrons and holes change the coefficient by 10 μV/K or more up to 10¹⁸ per cm³ at 300 K, up to 10¹⁹ at 600 K and up to 10²⁰ at 900 K, and the second set's often at heavier doping and lower temperature too. Those values hang on the gap, and on giving electrons and holes the same relaxation time."]}, "run_times": {"this_property": ["r²SCAN single point (12 atoms, 27 k-points): 6 s on 4 vCPUs (Intel Xeon 6975P-C).", "r²SCAN single point (12 atoms, 144 k-points): 9 s on 16 vCPUs (AMD EPYC).", "r²SCAN single point with band energies, 4 runs (12 atoms, 144 k-points): from 14 s (bands at 9 k-points) to 27 s (bands at 72 k-points) on 4 vCPUs, summing to 85 s.", "r²SCAN single point with band energies (12 atoms, 144 k-points, bands at 7 k-points): 3 s on one H100 GPU.", "r²SCAN+SOC single point with band energies, 10 runs (12 atoms, 98 k-points): from 18 s (bands at 19 k-points) to 2.8 min (bands at 75 k-points) on 16 vCPUs, summing to 16 min.", "r²SCAN+SOC single point with band energies, 3 runs (12 atoms, 98 k-points): from 22 s (bands at 10 k-points) to 67 s (bands at 79 k-points) on 16 vCPUs (AMD EPYC), summing to 2.3 min.", "Gaussian-process model of a hybrid's correction to the bands, 4 runs: 1 s each on 4 vCPUs (AMD EPYC), summing to 4 s.", "HSE06+SOC single point with band energies, 6 runs (12 atoms, 16 k-points, light settings): from 91 s to 2.0 min (both of those: bands at 6 k-points) on 32 vCPUs (AMD EPYC), summing to 11 min.", "BoltzTraP2, band interpolation and Boltzmann transport, 4 runs (12 atoms, 12 bands): from 29 s (358 irreducible k-points) to 74 s (706 irreducible k-points) on 4 vCPUs (AMD EPYC), summing to 3.7 min.", "Together these used 11 vCPU-hours and 3 s of an H100."]}}